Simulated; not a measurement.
{"formula": "SrCu3Hf4O12", "space_group": "Im-3", "property": "Bader charges", "method": {"name": "r²SCAN+U (U = 3 eV on Cu), with Bader's analysis of the density", "program": "our DFT code", "known_error": "In our tests on over 100 crystals, our DFT code's and VASP's mean charges of an element differed by 0.01 e in the median, and by about 0.3 e at most, in perchlorates, where our DFT code's match a calculation with all the electrons."}, "notes": ["A Bader charge is not an oxidation state: in a salt it's usually smaller, and in an alloy it also counts how the atoms share the space.", "Our own script averages the atoms' charges, and gives any maximum of the density on a bond between two like atoms of a non-metal or metalloid to those atoms.", "The values leave out spin–orbit coupling.", "The remaining notes are on the crystal's structure and ground state.", "In our tests on ten oxides and oxychlorides of divalent Cu, the gap in r²SCAN with a U missed measured ones by 0.4 eV on average, and was from 1.0 too narrow to 0.4 too wide.", "r²SCAN+U can choose the wrong magnetic order, or give one to a crystal that really has none."], "structure": {"cell": {"a": 7.763}, "sites": [["Sr", "2a", 0, 0, 0], ["Cu", "6b", 0, 0.5, 0.5], ["Hf", "8c", 0.25, 0.25, 0.25], ["O", "24g", 0, 0.171, 0.3088]], "relaxed_in": "r²SCAN+U (U = 3 eV on Cu)", "starting_structure": "a calculated one from the Alexandria database"}, "values": {"mean_charges_e": {"Sr": 1.58, "Cu": 1.2, "Hf": 2.72, "O": -1.34}, "mean_basin_volumes_Å3": {"Sr": 14.8, "Cu": 10.4, "Hf": 9.8, "O": 12.4}}, "ground_state": {"method": "r²SCAN+U", "program": "our DFT code", "energy_above_hull_meV_per_atom": 40, "magnetic_order": "antiferromagnetic"}, "run_times": {"this_property": ["Our DFT code, r²SCAN+U single point with Bader charges (40 atoms, 108 k-points, spin-polarised): 30 s on 16 vCPUs (AMD EPYC)."]}}